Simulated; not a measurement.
{"formula": "K2S5", "space_group": "P2_12_12_1", "property": "refractive index and optical absorption", "method": {"name": "r²SCAN+rVV10 by independent particles, moved to HSE06's gap, without excitons, local fields, phonons or spin–orbit coupling", "program": "dft", "known_error": "In our tests on 54 crystals with direct gaps over 1.2 eV, it missed the refractive index measured below the gap by 3% on average, while Abbe numbers were about a quarter too high, and absorption near the edge was often only half the measured."}, "notes": ["Local fields, which are strong in a molecule or a molecular ion, would lower the index most along its bonds, and can halve the birefringence.", "The onsets share the error of HSE06's gap. In our tests on 150 semiconductors to which it gave 1 to 4 eV, HSE06 missed the measured gap by 0.3 eV on average, and was up to about 1 eV too narrow in ionic ones.", "Coordinates of k are in the reciprocal axes of the conventional cell.", "The remaining notes are on the crystal's structure and ground state.", "The gap in r²SCAN+rVV10 is typically 20 to 30% too narrow, by our tests."], "caution": "The crystal's structure or ground state is in some doubt; see the notes after the results.", "structure": {"cell": {"a": 6.388, "b": 6.597, "c": 16.879}, "sites": [["K", "4a", 0.0832, 0.2466, 0.1611], ["K", "4a", 0.1148, 0.4155, 0.512], ["S", "4a", 0.0548, 0.7497, 0.159], ["S", "4a", 0.055, 0.6137, 0.801], ["S", "4a", 0.0744, 0.363, 0.8754], ["S", "4a", 0.087, 0.9175, 0.5216], ["S", "4a", 0.2462, 0.838, 0.8488]], "relaxed_in": "r²SCAN+rVV10", "starting_structure": "a calculated one from the Materials Project"}, "values": {"refractive_index_at_long_wavelengths": 2.14, "electronic_permittivity": 4.57, "refractive_index_at_589_nm": 2.28, "refractive_index_at_589_nm_by_polarisation": {"along a": 2.35, "along b": 2.24, "along c": 2.25}, "birefringence_at_long_wavelengths": 0.096, "birefringence_at_589_nm": 0.113, "abbe_number": null, "onset_of_direct_absorption_at_1_per_μm_eV": 2.81, "onset_above_band_gap_eV": 0.13, "onset_of_direct_absorption_at_10_per_μm_eV": 3.03, "direct_absorption_at_589_nm_per_μm": 0, "efficiency_of_an_ideal_solar_cell_0.5_μm_thick_by_direct_absorption_percent": 6.9}, "ground_state": {"method": "r²SCAN+rVV10", "program": "dft", "energy_above_hull_meV_per_atom": 0, "magnetic_order": "none"}, "notes_on_the_results": {"notes": ["Every transition is moved up by 0.75 eV, which makes the least direct gap 2.75 eV, as in HSE06. The band gap in HSE06 is 2.67 eV, and without phonons nothing is absorbed between the two.", "The transition across r²SCAN+rVV10's least direct gap, at a point near k = (0, 0.33, 0), is weak: its Kane energy 2|p|²/m is 0.09 eV, as a mean over polarisations (0.00 along a, 0.06 along b and 0.20 along c). That is summed over the 2 transitions within about 0.03 eV of the lowest. The first transition at that point whose mean Kane energy is 1 eV or more lies 2.34 eV higher.", "The polarisations' onsets lie close together: their spread, from where one reaches 1 per μm to where all do, is 0.06 eV.", "Up to 10 eV, the mean ε₂, smoothed, has 5 peaks, of which the lowest in energy and the most prominent are 2.9 at 3.4 eV, 3.8 at 5.2 eV, 3.5 at 6.1 eV and 7.6 at 9.2 eV.", "The mean index rises by 0.1594 from 656 to 486 nm, for an Abbe number of 8.0, which doesn't count, since the crystal absorbs at or near those wavelengths.", "Sunlight (AM1.5G) offers 4.3 mA/cm² above the band gap of 2.67 eV, of which a film 500 nm thick on a mirror, with no reflection at its front, absorbs 3.2 by direct transitions. With only the radiative loss of a perfect absorber with that gap, a film's efficiency would be 6.9%.", "The remaining notes are on the crystal's structure and ground state.", "Only estimates put some other structures of this formula higher, so one may still be lower. They rest partly on a stored DFT result in the DFT code's r²SCAN, shifted by a fit to the scale of the DFT code's r²SCAN+rVV10, and partly on a structure that a learned potential relaxed, and DFT didn't."]}, "run_times": {"this_property": ["HSE06 single point with band energies (28 atoms, 18 k-points, bands at 7 k-points): 58 s on 32 vCPUs (AMD EPYC).", "r²SCAN+rVV10 single point with independent-particle optics, 2 runs (28 atoms, 36 k-points): 30 s (1 k-point for the optics, 49 empty bands) and 4.3 min (129 empty bands) on 16 vCPUs (AMD EPYC).", "Together these used 1.8 vCPU-hours."]}}